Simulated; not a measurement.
{"material": "amorphous Zn₆₆Ga₁₇Ge₁₇ oxide", "nominal_atomic_percent": {"Ga": 7.54, "Ge": 7.54, "O": 55.65, "Zn": 29.27}, "how_its_cells_were_made": "The learned potential PET-MAD-S 1.6 cooled 6 melts of about 100 atoms (starting temperature 2600 to 3600 K) at 56 to 80 K/ps, with its pressure corrected to DFT's, to 45% of their starting temperature, and then to 300 K in a few ps. VASP, in r²SCAN+rVV10 without spin, then relaxed each glass's atoms and volume at 0 K. Springs kept the hot anions from pairing. So fast a quench leaves more disorder than a real glass has, and the composition may really crystallise or unmix.", "cell": "Number 2 of 6. One cell's values scatter about the glass's.", "atoms_in_the_cell": {"Ga": 8, "Ge": 8, "O": 58, "Zn": 30}, "structure": {"method": "A learned potential's quench, last relaxed in r²SCAN+rVV10 by our DFT code.", "cubic_cell_side_angstrom": 10.835, "positions_angstrom": {"Ga": [[8.59, 10.68, 4.5], [4.26, 9.93, 8.67], [0.78, 9.65, 8.66], [8.07, 2.51, 8.44], [6.19, 5.31, 4.73], [9.05, 8.35, 2.16], [0.87, 7.13, 10.8], [3.13, 1.51, 10.62]], "Ge": [[4.26, 7.66, 6.34], [7.37, 2.5, 5.09], [0.76, 5.58, 4.98], [4.09, 3.23, 2.16], [0.78, 0.26, 4.08], [7.86, 6.18, 7.3], [8.56, 3.21, 0.64], [2.34, 4.45, 9.73]], "O": [[7.35, 6.52, 8.94], [1.79, 4.38, 5.72], [4.1, 8.02, 2.06], [1.79, 2.78, 10.21], [10.05, 6.92, 2.72], [6.37, 2.78, 9.02], [7.36, 3.92, 4.14], [4.76, 8.93, 10.14], [2.4, 3.48, 2.63], [4.45, 0.86, 9.52], [7.94, 10.52, 6.24], [4.54, 4.47, 5.03], [7.23, 4.33, 0.68], [7.22, 6.31, 3.46], [0.26, 0.09, 9.91], [5.71, 10.72, 1.15], [2.61, 0.15, 0.82], [4.44, 2.74, 0.51], [3.39, 8.84, 5.38], [5.33, 7.13, 5.02], [1.04, 7.89, 9.13], [10.2, 4.58, 4.6], [10.38, 9.61, 7.26], [5.15, 8.31, 7.69], [6.02, 9.77, 4.14], [8.42, 2.62, 6.53], [6.62, 5.25, 6.55], [1.78, 6.28, 3.72], [4.62, 4.92, 2.33], [9.29, 5.17, 7.54], [1.42, 8.41, 1.12], [5.33, 6.1, 10.81], [8.8, 8.97, 3.97], [9.35, 3.31, 9.79], [0.6, 0.97, 2.51], [7.94, 1.56, 0.52], [2.19, 5.71, 0.17], [0.76, 9.35, 4.16], [2.09, 0.95, 5.07], [10.03, 6.41, 10.64], [0.35, 6.89, 6.06], [10.15, 0.74, 4.97], [7.95, 9.26, 9.6], [7.68, 1.27, 3.81], [1.09, 4.95, 8.6], [9.66, 9.78, 1.21], [8.84, 0.9, 8.68], [5.95, 1.88, 5.87], [8.21, 7.69, 6.43], [9.76, 3.68, 1.83], [3.52, 2.62, 6.82], [4.75, 2.01, 3.22], [3.9, 4.38, 8.99], [4.71, 0.03, 7.12], [3.22, 6.45, 7.03], [7.55, 7.81, 1.14], [2.47, 10.06, 8.08], [0.13, 2.31, 7.37]], "Zn": [[1.4, 6.7, 7.68], [2.94, 10.52, 6.24], [4.98, 1.91, 7.85], [9.8, 0.7, 6.95], [9.0, 10.78, 10.46], [5.65, 4.31, 10.1], [10.08, 5.09, 9.29], [1.69, 2.48, 6.34], [0.73, 10.34, 1.0], [1.0, 7.84, 2.9], [6.05, 0.5, 2.89], [9.0, 5.27, 3.18], [0.62, 2.89, 2.28], [3.23, 5.11, 3.82], [10.0, 3.77, 6.38], [8.52, 7.47, 10.23], [8.31, 9.31, 7.72], [6.61, 6.06, 1.56], [6.54, 9.25, 0.25], [4.28, 2.47, 5.03], [0.11, 1.95, 9.29], [6.04, 1.4, 10.76], [10.3, 8.53, 5.56], [3.79, 6.4, 1.12], [3.67, 4.58, 6.9], [3.82, 9.55, 0.96], [5.51, 7.24, 9.29], [7.18, 8.0, 4.62], [6.05, 10.62, 5.88], [4.49, 8.6, 3.75]]}}, "density": {"method": "The volume that VASP's r²SCAN+rVV10 gave after the learned potential's quench.", "known_error": "It was 4% from the measured density (root mean square) in 45 oxide glasses and dense films.", "g_per_cm3": 5.26}, "thermal_conductivity": {"method": "Calculated by the harmonic theory of Allen and Feldman, in r²SCAN+rVV10 without spin, by our plane-wave PAW DFT code. That relaxed the cell's atoms again at its volume, to 0.003 eV/Å, and found its force constants by perturbation theory, at 500 eV and Γ. They were interpolated to 4×4×4 wavevectors, with the long-ranged forces of the Born charges. A mode's diffusivity sums its couplings to the others by the heat flux, and we gave that sum's delta function a Gaussian's standard deviation of 0.93 meV, which is four spacings of the lower half of the modes. The modes have Bose–Einstein statistics, and the structure is frozen at every temperature. Anharmonicity, the long free paths of sound waves, any electrons' heat and a film's interfaces are left out.", "known_error": "It usually reads low, and it failed its check on films. For about 55 bulk oxide glasses at room temperature, it gave a median 0.8 of the measured value, and 0.65 to 1.1 for eight in ten. About a quarter of those were measured as diffusivities, which we multiplied by our own heat capacities. For 19 oxide and nitride films the median was 0.8 too, but that range was 0.5 to 1.6, and it predicted the changes between one laboratory's films no better than assuming none. In–Zn and In–Ga–Zn oxides read 0.45 to 0.75, and no oxide of Hf or Zr could be checked. Other temperatures are nearly unchecked, and the cold values can be much lower still, as Si₃N₄'s was at 100 K.", "at_300_k_w_per_m_k": 0.759, "along_x_y_and_z_at_300_k_w_per_m_k": [0.738, 0.775, 0.764], "by_temperature_w_per_m_k": {"100 K": 0.464, "150 K": 0.591, "200 K": 0.67, "250 K": 0.723, "300 K": 0.759, "400 K": 0.803, "500 K": 0.827, "600 K": 0.841}}, "dielectric_response": {"method": "Perturbation theory in r²SCAN+rVV10 by our DFT code, on a shifted 2×2×2 mesh, with the ions' part from the harmonic modes at Γ. One soft mode can dominate that part in a cell.", "known_error": "These weren't themselves checked against measurements. In 356 oxide cells both constants were a median 2% above those of a method in VASP, whose static constant erred by about 25% against measured oxides. That one was 1.6 to 1.8 times too high for five of nine films with much La or Zr, and only 0.4 to 0.6 of the four highest measured constants, those of Nb₂O₅, SrTa₂O₆, LaLuO₃ and a bismuth borate.", "electronic_dielectric_constant": 3.77, "static_dielectric_constant": 12.9, "mean_born_charges_e": {"Ga": 2.83, "Ge": 3.21, "O": -1.94, "Zn": 2.14}}, "run_times": ["r²SCAN+rVV10 relaxation, perturbation theory with a field and Allen–Feldman sums in our DFT code (104 atoms): 654 s on 16 vCPUs (AMD EPYC)."]}